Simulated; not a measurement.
{"formula": "MgNiO2", "space_group": "P4/mmm", "property": "magnetic ordering temperature, exchange couplings and magnons", "method": {"name": "r²SCAN linear response, with a classical Monte Carlo", "program": "The DFT code and UppASD 6.0.2"}, "notes": ["The spins are turned slightly, with all the electrons free to relax, and the energy is mapped on E = −Σ J e·e over pairs of unit vectors, so a positive J favours parallel spins.", "The magnons are from linear spin-wave theory without anisotropy.", "The response leaves out the U with which the crystal was relaxed.", "The Curie–Weiss temperature is much rougher than an ordering temperature, and can have the wrong sign where couplings compete.", "A coupling's neighbours are the number of such pairs that an atom of its first site has, on average.", "With the same couplings, quantum spins S would have mean-field and Curie–Weiss temperatures (S + 1)/S times as large as these classical ones.", "The remaining notes are on the crystal's structure and ground state.", "In our tests on oxides of divalent Mn or Ni, the gap in r²SCAN with a U was mostly too narrow, by up to 1.8 eV.", "r²SCAN+U can choose the wrong magnetic order, or give one to a crystal that really has none."], "structure": {"cell": {"a": 2.963, "c": 4.182}, "sites": [["Mg", "1a", 0, 0, 0], ["Ni", "1d", 0.5, 0.5, 0.5], ["O", "1b", 0, 0, 0.5], ["O", "1c", 0.5, 0.5, 0]], "relaxed_in": "r²SCAN+U (U = 2.4 eV on Ni)", "starting_structure": "a calculated one from the Open Quantum Materials Database"}, "values": {"neel_temperature_K": 444, "mean_field_temperature_K": 607, "curie_weiss_temperature_K": -588, "model_keeps_the_order": true, "magnon_bandwidth_meV": 180, "fastest_magnon_speed_km_per_s": 64, "mean_spins_with_what_they_induce_μB": {"Ni": 1.83}, "chief_couplings": [{"pair": "Ni–Ni", "distance_Å": 2.96, "neighbours": 4, "spins": "half opposed", "J_meV": 2.4}, {"pair": "Ni–Ni", "distance_Å": 4.19, "neighbours": 6, "spins": "opposed", "J_meV": -26.5}, {"pair": "Ni–Ni", "distance_Å": 5.92, "neighbours": 12, "spins": "parallel", "J_meV": -0.5}]}, "ground_state": {"method": "r²SCAN+U", "program": "dft", "energy_above_hull_meV_per_atom": 0, "magnetic_order": "antiferromagnetic"}, "notes_on_the_results": {"notes": ["In this calculation it is an insulator.", "All of one atom's couplings add up to: Ni +157 meV. In such a sum each counts as positive where it favours this order. The model fades them out between 7 and 14 Å, and each sum is of the faded ones, though the chief couplings are given whole. In the model, parallel spins lie 154 meV per spin above this order, with the structure held.", "In the model this order is stable against every small turn, so no spiral, canting or other order lies lower.", "The response is on a k-mesh of 250 points, with a smearing of 0.05 eV.", "For Cr, Mn, Fe and Ni, r²SCAN's couplings are usually too strong (judging by Alaei et al., arXiv:2504.15764). Classical spins order too low, which partly hides that in the temperature."]}, "run_times": {"this_property": ["r²SCAN single point (8 atoms, 224 k-points, spin-polarised, light settings): 6 s on 4 vCPUs (AMD EPYC).", "r²SCAN single point with exchange couplings (8 atoms, 250 k-points, spin-polarised): 2.2 min on 4 vCPUs (Intel Xeon).", "UppASD, classical Heisenberg Monte Carlo temperature scan with the model's ground state and spin waves (2 spins and 322 couplings per cell, supercells of some thousands of spins): 2.3 min on 2 vCPUs (AMD EPYC).", "Together these used 14 vCPU-minutes."]}}